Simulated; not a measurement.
{"formula": "Cs2AgAlSb2", "space_group": "Ibam", "property": "refractive index and optical absorption", "method": {"name": "r²SCAN+rVV10 by independent particles, moved to HSE06's gap, without excitons, local fields, phonons or spin–orbit coupling", "program": "dft", "known_error": "In our tests on 54 crystals with direct gaps over 1.2 eV, it missed the refractive index measured below the gap by 3% on average, while Abbe numbers were about a quarter too high, and absorption near the edge was often only half the measured."}, "notes": ["If p, d or f levels of Sb form a band edge, spin–orbit coupling mixes them, which can brighten a weak or forbidden transition, though not one that parity forbids, and can shrink the spread between polarisations.", "The onsets share the error of HSE06's gap. In our tests on 80 compounds of Cu or Ag, HSE06 missed the measured gap by 0.35 eV on average, and was usually too narrow.", "Coordinates of k are in the reciprocal axes of the conventional cell.", "The remaining notes are on the crystal's structure and ground state.", "With spin–orbit coupling a gap in r²SCAN+rVV10 is usually too narrow, so it needn't be nearer the real one than the gap without."], "caution": "Some of these results are doubtful; see the notes after them.", "values": {"refractive_index_at_long_wavelengths": 3.04, "electronic_permittivity": 9.26, "refractive_index_at_589_nm": 3.66, "refractive_index_at_589_nm_by_polarisation": {"along a": 4.0, "along b": 3.25, "along c": 3.72}, "birefringence_at_long_wavelengths": 0.431, "birefringence_at_589_nm": 0.751, "abbe_number": null, "onset_of_direct_absorption_at_1_per_μm_eV": 1.39, "onset_above_band_gap_eV": 0.72, "onset_of_direct_absorption_at_10_per_μm_eV": 1.9, "direct_absorption_at_589_nm_per_μm": 12, "efficiency_of_an_ideal_solar_cell_0.5_μm_thick_by_direct_absorption_percent": 11.7}, "structure": {"cell": {"a": 6.83, "b": 17.5, "c": 6.738}, "sites": [["Cs", "8j", 0.2234, 0.1747, 0], ["Ag", "4a", 0, 0, 0.25], ["Al", "4b", 0.5, 0, 0.25], ["Sb", "8j", 0.2227, 0.4124, 0]], "relaxed_in": "r²SCAN+rVV10", "starting_structure": "a calculated one from the Alexandria database"}, "ground_state": {"method": "r²SCAN+rVV10", "program": "dft", "energy_above_hull_meV_per_atom": 22, "magnetic_order": "none"}, "notes_on_the_results": {"notes": ["Every transition is moved up by 0.31 eV, which makes the least direct gap 0.72 eV, as in HSE06. The band gap in HSE06 is 0.67 eV, and without phonons nothing is absorbed between the two.", "The transition across r²SCAN+rVV10's least direct gap, at the zone-boundary point k = (0, 1, 0), is forbidden or nearly so: its Kane energy 2|p|²/m is under 0.01 eV. The first transition at that point whose mean Kane energy is 1 eV or more lies 1.01 eV higher.", "Direct absorption that is under 1 per μm, but can still matter in a thick piece, begins at the least direct gap of 0.72 eV.", "Some polarisation reaches 1 per μm at 1.33 eV, and at 1.79 eV all of them do, a spread of 0.47 eV. By axis, it is first reached at 1.52 eV along a, 1.79 eV along b and 1.33 eV along c.", "Up to 8 eV, the mean ε₂, smoothed by 0.1 eV, has a peak of 14 at 3.5 eV.", "Light of 589 nm lies above the direct gap, so the index there is the real part of a complex one, which we haven't tested and which can change fast with the wavelength. The mean index rises by 0.1679 from 656 to 486 nm, for an Abbe number of 15.9, which doesn't count, since the crystal absorbs at or near those wavelengths.", "Sunlight (AM1.5G) offers 61.1 mA/cm² above the band gap of 0.67 eV, of which a film 500 nm thick on a mirror, with no reflection at its front, absorbs 33.6 by direct transitions. With only the radiative loss of a perfect absorber with that gap, a film's efficiency would be 11.7%.", "Spin–orbit coupling, which is left out, narrows the least direct gap by 0.14 eV, and may move the onsets by as much.", "The remaining notes are on the crystal's structure and ground state.", "In r²SCAN+rVV10, a gap as narrow as this crystal's is often half the real one, or less."]}, "run_times": {"this_property": ["HSE06 single point with band energies (12 atoms, 48 k-points, bands at 2 k-points): 15 s on 16 vCPUs (AMD EPYC).", "r²SCAN+rVV10 single point with independent-particle optics (12 atoms, 120 k-points, 60-point k-mesh for the optics, 140 bands, k·p interpolation between the k-points): 66 s on 4 vCPUs (AMD EPYC).", "r²SCAN+rVV10 single point with independent-particle optics (12 atoms, 120 k-points, 1 k-point for the optics, 17 empty bands): 27 s on 4 vCPUs (AMD EPYC).", "Together these used 10 vCPU-minutes."]}}